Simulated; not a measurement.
{"formula": "Li4Co3V(PO4)4", "space_group": "Pm", "property": "electric field gradients and quadrupole couplings", "method": {"name": "r²SCAN+U (U = 2.3 eV on Co and 1 eV on V)", "program": "dft", "known_error": "In our tests on 74 crystals, none a known magnet or with a U, 83 quadrupole couplings lay typically 10% from the measured ones, but small ones can be far off, and in four salts with nearly degenerate d orbitals Fe's Mössbauer splittings were mostly 1.6 to 3 times too large."}, "notes": ["The gradients are for atoms at rest. Vzz is the tensor's principal value of largest size. A coupling is the size of eQVzz/h, for the isotope's tabulated quadrupole moment Q (Stone, IAEA, INDC(NDS)-0833, 2021). A site's number counts its element's sites in the structure's order.", "The gradients are those of the magnetic state, whose order, uneven filling of the orbitals or slight distortion can give a site a gradient or an asymmetry that the structure's symmetry forbids. Where it makes a site's atoms differ, the largest is given. An NQR line leaves out the hyperfine field of that order, which would split it.", "The remaining notes are on the crystal's structure and ground state.", "In our tests on oxides, the gap in r²SCAN with a U missed measured ones by 0.5 eV on average, and was about as often too wide as too narrow.", "r²SCAN+U can choose the wrong magnetic order, or give one to a crystal that really has none."], "caution": "The crystal's structure or ground state is in some doubt; see the notes after the results.", "structure": {"cell": {"a": 4.705, "b": 5.947, "c": 10.218, "beta": 90.05}, "sites": [["Li", "2c", 0, 0.2487, 0], ["Li", "2c", 0.5044, 0.2519, 0.4949], ["Co", "1a", 0.5227, 0, 0.7754], ["Co", "1a", 0.9813, 0, 0.2765], ["Co", "1b", 0.4811, 0.5, 0.215], ["V", "1b", 0.0209, 0.5, 0.7204], ["P", "1a", 0.0937, 0, 0.5877], ["P", "1a", 0.418, 0, 0.0901], ["P", "1b", 0.5856, 0.5, 0.9033], ["P", "1b", 0.9194, 0.5, 0.3995], ["O", "1a", 0.2123, 0, 0.447], ["O", "1a", 0.2953, 0, 0.95], ["O", "1a", 0.7415, 0, 0.0937], ["O", "1a", 0.7706, 0, 0.5938], ["O", "1b", 0.2427, 0.5, 0.3955], ["O", "1b", 0.2622, 0.5, 0.9021], ["O", "1b", 0.7109, 0.5, 0.0426], ["O", "1b", 0.7971, 0.5, 0.5393], ["O", "2c", 0.2344, 0.2048, 0.6574], ["O", "2c", 0.2806, 0.2053, 0.1609], ["O", "2c", 0.7211, 0.294, 0.8318], ["O", "2c", 0.7813, 0.2947, 0.3284]], "relaxed_in": "r²SCAN+U (U = 2.3 eV on Co and 1 eV on V)", "starting_structure": "a calculated one from the Materials Project"}, "values": {"sites": {"Li1": {"Vzz_1e21_V_per_m2": -0.076, "asymmetry": 0.44, "isotope": "7Li", "quadrupole_coupling_size_MHz": 0.074, "highest_NQR_line_MHz": 0.038}, "Li2": {"Vzz_1e21_V_per_m2": -0.074, "asymmetry": 0.12, "isotope": "7Li", "quadrupole_coupling_size_MHz": 0.072, "highest_NQR_line_MHz": 0.036}, "Co1": {"Vzz_1e21_V_per_m2": 10.1, "asymmetry": 0.44, "isotope": "59Co", "quadrupole_coupling_size_MHz": 103, "highest_NQR_line_MHz": 21.6}, "Co2": {"Vzz_1e21_V_per_m2": 10.3, "asymmetry": 0.49, "isotope": "59Co", "quadrupole_coupling_size_MHz": 104, "highest_NQR_line_MHz": 21.8}, "Co3": {"Vzz_1e21_V_per_m2": 10.2, "asymmetry": 0.48, "isotope": "59Co", "quadrupole_coupling_size_MHz": 104, "highest_NQR_line_MHz": 21.7}, "V": {"Vzz_1e21_V_per_m2": 1.03, "asymmetry": 0.26, "Vzz_axis": "at 60° to its shortest bond (to O)", "isotope": "51V", "quadrupole_coupling_size_MHz": 1.29, "highest_NQR_line_MHz": 0.275}, "P1": {"Vzz_1e21_V_per_m2": -1.67, "asymmetry": 0.42}, "P2": {"Vzz_1e21_V_per_m2": -1.57, "asymmetry": 0.41}, "P3": {"Vzz_1e21_V_per_m2": -1.72, "asymmetry": 0.56}, "P4": {"Vzz_1e21_V_per_m2": -1.65, "asymmetry": 0.51}, "O1": {"Vzz_1e21_V_per_m2": 8.64, "asymmetry": 0.42, "isotope": "17O", "quadrupole_coupling_size_MHz": 5.35, "highest_NQR_line_MHz": 1.55}, "O2": {"Vzz_1e21_V_per_m2": 8.75, "asymmetry": 0.41, "isotope": "17O", "quadrupole_coupling_size_MHz": 5.42, "highest_NQR_line_MHz": 1.58}, "O3": {"Vzz_1e21_V_per_m2": 8.58, "asymmetry": 0.35, "isotope": "17O", "quadrupole_coupling_size_MHz": 5.31, "highest_NQR_line_MHz": 1.56}, "O4": {"Vzz_1e21_V_per_m2": 8.51, "asymmetry": 0.37, "isotope": "17O", "quadrupole_coupling_size_MHz": 5.27, "highest_NQR_line_MHz": 1.54}, "O5": {"Vzz_1e21_V_per_m2": 8.57, "asymmetry": 0.37, "isotope": "17O", "quadrupole_coupling_size_MHz": 5.31, "highest_NQR_line_MHz": 1.55}, "O6": {"Vzz_1e21_V_per_m2": 8.58, "asymmetry": 0.26, "isotope": "17O", "quadrupole_coupling_size_MHz": 5.31, "highest_NQR_line_MHz": 1.57}, "O7": {"Vzz_1e21_V_per_m2": 8.64, "asymmetry": 0.39, "isotope": "17O", "quadrupole_coupling_size_MHz": 5.35, "highest_NQR_line_MHz": 1.56}, "O8": {"Vzz_1e21_V_per_m2": 8.63, "asymmetry": 0.29, "isotope": "17O", "quadrupole_coupling_size_MHz": 5.34, "highest_NQR_line_MHz": 1.58}, "O9": {"Vzz_1e21_V_per_m2": 8.01, "asymmetry": 0.47, "isotope": "17O", "quadrupole_coupling_size_MHz": 4.96, "highest_NQR_line_MHz": 1.43}, "O10": {"Vzz_1e21_V_per_m2": 8.22, "asymmetry": 0.5, "isotope": "17O", "quadrupole_coupling_size_MHz": 5.09, "highest_NQR_line_MHz": 1.46}, "O11": {"Vzz_1e21_V_per_m2": 8.45, "asymmetry": 0.43, "isotope": "17O", "quadrupole_coupling_size_MHz": 5.23, "highest_NQR_line_MHz": 1.52}, "O12": {"Vzz_1e21_V_per_m2": 8.2, "asymmetry": 0.52, "isotope": "17O", "quadrupole_coupling_size_MHz": 5.08, "highest_NQR_line_MHz": 1.45}}}, "ground_state": {"method": "r²SCAN+U", "program": "dft", "energy_above_hull_meV_per_atom": 12, "magnetic_order": "ferrimagnetic"}, "notes_on_the_results": {"notes": ["By Löwdin's projections, V's d orbitals hold 3.53 electrons, and dxy + dx²−y² − (dxz + dyz)/2 − dz² is −0.07, with z along the axis of Vzz. These counts move charge from anions to cations, so they compare only between sites with like neighbours, and to about 0.03 electron. A positive imbalance makes Vzz more positive, but uneven p orbitals, which aren't counted, often outweigh it.", "The remaining notes are on the crystal's structure and ground state.", "The lowest calculated mixture of competing phases rests on the fitted energy of Co, with which that metal's compounds are usually off by 0.1 eV for each of its atoms, and seldom by over 0.3. Alloys and other metal-rich compounds of Co are left out in r²SCAN+U, and one of them might lower the mixture.", "The electrons with a U may settle in several states, and this is the lowest that a search found in this cell."]}, "run_times": {"this_property": ["r²SCAN+U single point with electric field gradients (28 atoms, 140 k-points, spin-polarised): 2.1 min on 16 vCPUs (Intel Xeon).", "r²SCAN+U single point (28 atoms, 140 k-points, spin-polarised): 2.9 min on 16 vCPUs (Intel Xeon).", "Together these used 80 vCPU-minutes."]}}